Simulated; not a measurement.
{"formula": "Y11Mg9Co4", "space_group": "Cmmm", "property": "orbital make-up of the electronic states", "method": {"name": "r²SCAN, with Löwdin's projections of the states", "program": "our DFT code", "known_error": "In our tests on 61 crystals, our DFT code and VASP agreed within 0.05 eV on a centre and 1 point on a share nine times in ten, but another choice of orbitals often changes a share by 10 to 60% of itself, and typically moves a centre by 0.1 eV, or by 0.3 for an early metal's d and 0.7 for a metal's p."}, "notes": ["Our DFT code projects the states on free atoms' orbitals, made orthogonal by Löwdin's method, and our own script averages over energy, so counts and shares are approximate.", "The remaining notes are on the crystal's structure and ground state.", "r²SCAN puts the magnetic metals Cr, Fe and Co too low in energy beside many of their compounds, so one that has been made can seem unstable, most of all where that element is among its competing phases.", "r²SCAN can give a metal moments that are too large, or that the real one lacks, and can choose the wrong order."], "caution": "The crystal's structure or ground state is in some doubt; see the notes after the results.", "structure": {"cell": {"a": 14.651, "b": 22.103, "c": 3.678}, "sites": [["Y", "2a", 0, 0, 0], ["Y", "4g", 0.3023, 0, 0], ["Y", "4i", 0, 0.1582, 0], ["Y", "4i", 0, 0.3644, 0], ["Y", "8p", 0.2422, 0.3374, 0], ["Mg", "2c", 0.5, 0, 0.5], ["Mg", "8q", 0.1104, 0.255, 0.5], ["Mg", "8q", 0.1436, 0.0727, 0.5], ["Co", "8q", 0.1363, 0.4077, 0.5]], "relaxed_in": "r²SCAN", "starting_structure": "a calculated one from the Alexandria database"}, "values": {"filled_shells": null, "shares_at_the_fermi_level_percent": null}, "ground_state": {"method": "r²SCAN", "program": "our DFT code", "energy_above_hull_meV_per_atom": 19, "magnetic_order": "antiferromagnetic", "kind_of_order_is_decided_in_this_method": false}, "notes_on_the_results": {"notes": ["A run for this analysis departs from the ground state's: a moment differs by 0.18 μB. So one of the two isn't converged, or they are in different states. For that reason its figures, which follow, don't count as the crystal's values. Filled states per atom, of the shells that this analysis covers, with their centre, and in brackets their mean energies around the 10% and the 90% mark: Y 4d, 2.4 electrons at −1.35 eV (−3.03 to −0.25); Co 3d, 7.8 electrons at −1.98 eV (−3.03 to −0.98). Energies are from the Fermi level, and states are counted down to −12 eV, or −17 for Y 4d. A shell may have gaps between its marks, and a little weight in a distant band can pull either one far out. The d shell of Y is wide enough to take in part of its neighbours' states, so its count can be too high.", "A run for this analysis departs from the ground state's: a moment differs by 0.18 μB. So one of the two isn't converged, or they are in different states. For that reason its figures, which follow, don't count as the crystal's values. States at the Fermi level, per eV and per atom of each element: Y 4d 0.929 and Co 3d 0.182. So the states there are 65% Y 4d, 5% Co 3d and 30% in other orbitals. The d shell of Y is wide enough to take in part of its neighbours' states, so its share can be too high. All the states, of both spins, per eV and atom: 0.655 at the Fermi level. Below it they average 0.721 over 0.3 eV and 0.959 over 1.5 eV, and above it 0.778 and 0.737. Within 1.5 eV of the Fermi level, and averaged over about 0.1 eV, that density is highest (1.30) at −1.25 eV, and stays above half of that from −1.73 to +0.28 eV, which reaches beyond those 1.5 eV. It is lowest (0.55) at +0.45 eV.", "The remaining notes are on the crystal's structure and ground state.", "The magnetic order is undecided, since the lowest states are too close to rank with confidence."]}, "run_times": {"this_property": ["Our DFT code, r²SCAN single point with density of states (48 atoms, 90 k-points, 270-point k-mesh for the density of states, spin-polarised): 22 min on 16 vCPUs (Intel Xeon).", "Our DFT code, r²SCAN single point with density of states (48 atoms, 180 k-points, 270-point k-mesh for the density of states, spin-polarised): 14 min on 32 vCPUs (Intel Xeon).", "Together these used 13 vCPU-hours."]}}